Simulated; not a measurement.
{"step": "Si2H6* → 2 SiH3*", "covered_by": "Cl*, 6 in the cell, or 5.6 a nm²", "face": "Rh(211)", "about": "Part of a network of reactions for the thermal atomic layer deposition of Rh on itself. The slab was cut from the crystal at rev-vdW-DF2's lattice (a = 3.811 Å), and is 8.4 Å thick, with its lowest 50% of atoms held. It has (111) terraces three atoms wide, between (100) steps. In rev-vdW-DF2's tests of this slab with Cl, CO and an adatom, a finer k-mesh than the energies' moved an energy of adsorption by up to 0.02 eV (1.3%), a wider cell (where the site was the same) by 0.006 eV (0.4%), and more held layers by 0.03 eV (1.7%), where the percentages are of those energies' mean size. The clean slab has no moment in rev-vdW-DF2, but r²SCAN+rVV10 has a magnetic state that is 2 meV an atom lower, which isn't used.", "method": "Plane-wave PAW DFT in our DFT code. rev-vdW-DF2 made the structures and vibrations, from starts that learned potentials proposed, and r²SCAN+rVV10, optB88-vdW and RPBE are single points on those structures. optB88-vdW is close kin to rev-vdW-DF2, so their agreement shows little. RPBE has no dispersion, so it binds large fragments too weakly, to the slab and to each other. A star marks what is adsorbed. Energies are electronic, with no zero-point energy unless they say so. PET-MAD ran with D3 dispersion. The slab is Rh72, with its lowest 36 atoms held, in a cell of 1.07 nm² by 27.5 Å, with a dipole correction. Its k-mesh is 2×2 shifted for structures and 3×3 for energies, which are extrapolated from a Gaussian smearing of 0.2 eV. Each energy had a search for lower electronic states. rev-vdW-DF2's also tested for a magnet, and the other methods have spin only where it found one. In a bond or a structure the slab's atoms are marked (s) and the layer's (l), and z is from the slab's highest atom under the layer alone. Atoms count as bonded within 1.22 times the sum of their covalent radii plus 0.1 Å, and hollows of different stacking aren't told apart. Wavenumbers are with the slab held still, so by the reduced mass the stretch of a bond to one of its atoms is too low, by up to about half where that atom is much the lighter. The layer is held still too, so the stretch of a heavy atom's bond to one of its light atoms can be several times too low. The layer's copies are spectators, and whatever the equation names is added to them. Every structure has that same count, which stay whole on the slab but are arranged anew, and its energy is taken against the layer alone, as its own search arranged it, which needn't be the lowest way. What is added can squeeze the spectators into the rest of a small cell, which can cost more than on a wide face at this coverage. Only a metal atom that is added, bare or in a complex, may bond to spectators, and not if one of its ligands is their like. Any other bond to one counts as another species, and so as another step. Whether such a layer would form, or last at a process's temperature, isn't tested here. Each reactant and product is at its lowest found, in a cell of its own with the whole layer. But Si2H6* was sought by landing the free molecule, so a lower form may lie behind a barrier. A path may pass through such a form, and the values still count from the given one.", "the_layer_alone_in_rev-vdW-DF2": {"copies_by_their_bonds": {"Cl to 3 Rh": 3, "Cl to 2 Rh": 3}}, "search": "The learned potential PET-MAD began 36 scans and 80 guesses with the bonds half made, and refined the lowest. DFT tried 4 of its lowest paths, and a lower one may exist. Moves between sites, of the spectators too, are taken to be faster than the step.", "known_errors": ["Against 15 barriers of small molecules on Ru, Rh, Ir and NiAl, derived from measurements (three are those of functionals that match molecular beams, one of them RPBE), the mean absolute error was 0.41 eV (46% of the mean size) in rev-vdW-DF2, 0.50 (55%) in r²SCAN+rVV10, 0.35 (39%) in optB88-vdW and 0.16 (18%) in RPBE. On average rev-vdW-DF2 put the 7 from the gas 0.56 eV (77%) too low, the 5 splittings on the surface 0.29 eV (31%) too low and the 3 recombinations 0.28 eV (22%) too high. In rev-vdW-DF2, 29 differences between them of over 0.2 eV (0.87 on average) were 58% off, and 86% had the right sign. So rev-vdW-DF2 missed our pass mark (0.2 eV and 25%, with differences under 50% off and 85% right in sign). RPBE met it. Trends between faces are barely tested. No measured case had a halogen, a precursor or a large ligand, or was on Mo or a silicide.", "That check is of clean faces. Among spectators only two values were checked, water's binding among O on Ru and CO's barrier to burning among O on Rh (with 0.44 of a layer, against the measured 0.5), and the mean absolute error was 0.18 eV (20% of the mean size) in rev-vdW-DF2, 0.33 (37%) in r²SCAN+rVV10, 0.18 (21%) in optB88-vdW and 0.27 (30%) in RPBE. These are too few for a pass.", "A lower arrangement may exist. A fragment that is no step's reactant has seldom had such a start.", "Of 161 random states and tops on covered faces, a search twice as long from another seed found one lower by over 0.1 eV for 29 (18%), by 1.12 eV at most, and only a higher one for 25. It found one for 1 of the 2 that had none.", "In 14 random cases with no spin in the narrower cells, VASP's r²SCAN+rVV10 gave the saddles' heights over their two ends within 0.008 eV of this program's on average (1.0% of their mean size), and 0.04 eV at worst."], "outcome": "On the lowest proposed path DFT couldn't converge this step's saddle, so the barrier is only an estimate, which may be too high or too low. The top is no stationary point: DFT relaxed it with its reacting coordinates held where PET-MAD's path was highest, and with springs on any other bond within the adsorbate that was about to part. Its distances from the slab were held too, as a first relaxation slid away from that point or was otherwise unsound. ", "reaction_energy_eV": {"covered": {"rev-vdW-DF2": -3.98, "r²SCAN+rVV10": -4.96, "optB88-vdW": -3.23, "RPBE": -2.56, "range": "2.40 eV, 65% of their mean size (1.73 eV without RPBE)", "signs": "agree"}}, "in_rev-vdW-DF2": {"apart": {"Si2H6*": "it lies clear of the slab", "SiH3*": "Si to 5 Rh; H to 1 Rh (×3)"}, "at_the_top": {"bonds_to_the_slab_Å": {"H6–Rh(s)": [1.89, 1.9]}, "own_bonds_Å": {"Si1–H2": 1.49, "Si1–H3": 1.5, "Si1–H4": 1.49, "Si1–Si5": 2.34, "Si5–H6": 1.64, "Si5–H7": 1.49, "Si5–H8": 1.49}, "bader_charge_e": 0.15, "bader_charges_e": {"Si1": 2.13, "H2": -0.63, "H3": -0.64, "H4": -0.64, "Si5": 1.67, "H6": -0.51, "H7": -0.62, "H8": -0.62}, "work_function_eV": {"the_layer_alone": 5.68, "with_it": 5.25}, "wavenumbers_cm-1": "44 62 79 104 129 216 389 409 425 494 565 646 721 832 908 911 914 955 1420 2141 2158 2167 2186 2191", "to_the_nearest_spectators_Å": ["H2–Cl(l) 3.18", "Si5–Cl(l) 3.32", "Si5–Cl(l) 3.35"]}}, "notes": ["Where a top lies below the reactants or the products, the barrier is only the rise to the higher of those.", "In RPBE the reactant lies above the free molecule at this structure, so barriers and rates from that state mean little there."], "doubts": ["The barrier to getting through the layer from the gas has no estimate here, and may be what limits this step.", "Some of these results are doubtful; see the notes after them."], "notes_on_the_results": {"doubts": ["In rev-vdW-DF2 1 of 3 starts of Si2H6* didn't stay as they were. The lowest of those became SiH2SiH* + 3 H*, 1.77 eV below the given state, which may be short-lived.", "On PET-MAD 43 of 56 starts of Si2H6* broke up, so it may split where it reaches the slab, as most of those starts put it in a ready hole in the layer. Its state is only the lowest that stayed whole.", "In rev-vdW-DF2 1 of 5 starts of SiH3* didn't stay as they were. The lowest of those became SiH2* + H*, 0.88 eV above the given state, which may be short-lived.", "In rev-vdW-DF2 2 of 3 starts of SiH3* on the clean face didn't stay as they were. The lowest of those became SiH* + 2 H*, 1.29 eV below the given state, which may be short-lived."]}, "run_times": ["a search for a fragment's layers with the learned potential PET-MAD (90 atoms): 3,252 s on 16 vCPUs (AMD EPYC).", "anneals by molecular dynamics, and relaxations with a learned potential, and not DFT (78 atoms): 102 s on one shared H100.", "relaxations with a learned potential, and not DFT (78 atoms): 1 s on one shared H100.", "rev-vdW-DF2 relaxation of a slab in our DFT code, 4 runs (78 atoms): 85 to 139 s each on 16 vCPUs (AMD EPYC).", "rev-vdW-DF2 single point on a slab in our DFT code, with a search for lower electronic states, 4 runs (78 to 86 atoms): 28 to 1,224 s each on 16 vCPUs (AMD EPYC, Intel Xeon).", "a search for a fragment's poses with the learned potential PET-MAD (80 atoms): 268 s on 16 vCPUs (AMD EPYC).", "a search for a fragment's poses among spectators with the learned potential PET-MAD (86 atoms): 665 s on 16 vCPUs (AMD EPYC).", "a search for a step's saddles with the learned potential PET-MAD (86 atoms): 5,532 s on 16 vCPUs (Intel Xeon).", "rev-vdW-DF2 search for a saddle and its ends in our DFT code, with the learned potential PET-MAD choosing the steps (86 atoms): 1,146 s on 16 vCPUs (AMD EPYC).", "r²SCAN+rVV10 single point on a slab in our DFT code, with a search for lower electronic states, 2 runs (78 to 86 atoms): 168 to 205 s each on 16 vCPUs (AMD EPYC).", "optB88-vdW single point on a slab in our DFT code, with a search for lower electronic states, 2 runs (78 to 86 atoms): 86 to 99 s each on 16 vCPUs (AMD EPYC, Intel Xeon).", "RPBE single point on a slab in our DFT code, with a search for lower electronic states, 2 runs (78 to 86 atoms): 43 to 50 s each on 16 vCPUs (AMD EPYC, Intel Xeon).", "rev-vdW-DF2 relaxation of a held top in our DFT code, with the learned potential PET-MAD choosing the steps (86 atoms): 196 s on 16 vCPUs (Intel Xeon).", "rev-vdW-DF2 force constants of an adsorbate by finite differences in our DFT code, 2 runs (86 atoms): 367 to 831 s each on 16 vCPUs (AMD EPYC)."]}